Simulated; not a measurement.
{"formula": "La2MoO5", "space_group": "P4/m", "property": "electric field gradients and quadrupole couplings", "method": {"name": "r²SCAN+U (U = 2.7 eV on Mo)", "program": "dft", "known_error": "In our tests on 74 crystals, none a known magnet or with a U, 83 quadrupole couplings lay typically 10% from the measured ones, but small ones can be far off, and in four salts with nearly degenerate d orbitals Fe's Mössbauer splittings were mostly 1.6 to 3 times too large."}, "notes": ["The gradients are for atoms at rest. Vzz is the tensor's principal value of largest size. A coupling is the size of eQVzz/h, for the isotope's tabulated quadrupole moment Q (Stone, IAEA, INDC(NDS)-0833, 2021). A site's number counts its element's sites in the structure's order.", "The gradients are those of the magnetic state, whose order, uneven filling of the orbitals or slight distortion can give a site a gradient or an asymmetry that the structure's symmetry forbids. Where it makes a site's atoms differ, the largest is given. An NQR line leaves out the hyperfine field of that order, which would split it.", "The remaining notes are on the crystal's structure and ground state.", "The gap in r²SCAN+U may be too narrow, but a U on Mo or W can also open a gap in a crystal that is really a metal.", "r²SCAN+U can choose the wrong magnetic order, or give one to a crystal that really has none."], "caution": "Some of these results are doubtful; see the notes after them.", "values": {"sites": {"La1": {"Vzz_1e21_V_per_m2": 5.48, "asymmetry": 0.46, "Vzz_axis": "at right angles to c", "isotope": "139La", "quadrupole_coupling_size_MHz": 27.3, "highest_NQR_line_MHz": 5.72}, "La2": {"Vzz_1e21_V_per_m2": 4.0, "asymmetry": 0.95, "Vzz_axis": "at right angles to c", "isotope": "139La", "quadrupole_coupling_size_MHz": 19.9, "highest_NQR_line_MHz": 3.85}, "La3": {"Vzz_1e21_V_per_m2": 8.94, "asymmetry": 0.58, "Vzz_axis": "at right angles to c", "isotope": "139La", "quadrupole_coupling_size_MHz": 44.6, "highest_NQR_line_MHz": 9.21}, "La4": {"Vzz_1e21_V_per_m2": -12.4, "asymmetry": 0.52, "Vzz_axis": "at right angles to c", "isotope": "139La", "quadrupole_coupling_size_MHz": 61.7, "highest_NQR_line_MHz": 12.8}, "Mo1": {"Vzz_1e21_V_per_m2": 9.08, "asymmetry": 0.0, "isotope": "95Mo", "quadrupole_coupling_size_MHz": 4.83, "highest_NQR_line_MHz": 1.45}, "Mo2": {"Vzz_1e21_V_per_m2": 8.11, "asymmetry": 0.0, "isotope": "95Mo", "quadrupole_coupling_size_MHz": 4.32, "highest_NQR_line_MHz": 1.29}, "Mo3": {"Vzz_1e21_V_per_m2": -9.66, "asymmetry": 0.3, "isotope": "95Mo", "quadrupole_coupling_size_MHz": 5.14, "highest_NQR_line_MHz": 1.52}, "O1": {"Vzz_1e21_V_per_m2": 3.55, "asymmetry": 0.84, "isotope": "17O", "quadrupole_coupling_size_MHz": 2.2, "highest_NQR_line_MHz": 0.598}, "O2": {"Vzz_1e21_V_per_m2": -3.0, "asymmetry": 0.86, "isotope": "17O", "quadrupole_coupling_size_MHz": 1.86, "highest_NQR_line_MHz": 0.502}, "O3": {"Vzz_1e21_V_per_m2": 2.82, "asymmetry": 0.95, "isotope": "17O", "quadrupole_coupling_size_MHz": 1.74, "highest_NQR_line_MHz": 0.465}, "O4": {"Vzz_1e21_V_per_m2": -2.27, "asymmetry": 0.48, "isotope": "17O", "quadrupole_coupling_size_MHz": 1.4, "highest_NQR_line_MHz": 0.405}, "O5": {"Vzz_1e21_V_per_m2": -0.69, "asymmetry": 0.78, "isotope": "17O", "quadrupole_coupling_size_MHz": 0.429, "highest_NQR_line_MHz": 0.118}, "O6": {"Vzz_1e21_V_per_m2": 2.36, "asymmetry": 1.0, "isotope": "17O", "quadrupole_coupling_size_MHz": 1.46, "highest_NQR_line_MHz": 0.387}}}, "structure": {"cell": {"a": 12.619, "c": 6.167}, "sites": [["La", "4j", 0.0925, 0.268, 0], ["La", "4j", 0.2255, 0.6159, 0], ["La", "4k", 0.1091, 0.7947, 0.5], ["La", "4k", 0.297, 0.3913, 0.5], ["Mo", "2g", 0, 0, 0.1844], ["Mo", "2h", 0.5, 0.5, 0.1939], ["Mo", "4i", 0, 0.5, 0.2646], ["O", "4j", 0.1003, 0.4634, 0], ["O", "4k", 0.1043, 0.4627, 0.5], ["O", "8l", 0.0432, 0.145, 0.2725], ["O", "8l", 0.0514, 0.6385, 0.2388], ["O", "8l", 0.2429, 0.2568, 0.2475], ["O", "8l", 0.3504, 0.5436, 0.2626]], "relaxed_in": "r²SCAN+U (U = 2.7 eV on Mo)", "starting_structure": "a calculated one from the Open Quantum Materials Database"}, "ground_state": {"method": "r²SCAN+U", "program": "dft", "energy_above_hull_meV_per_atom": 49, "magnetic_order": "antiferromagnetic"}, "notes_on_the_results": {"notes": ["Where the asymmetry is near 1, Vzz's sign and axis say little.", "The remaining notes are on the crystal's structure and ground state.", "The electrons with a U may settle in several states, and this is the lowest that a search found in this cell.", "A U works against bonds between atoms of Mo or W, and favours moments in their place: in our tests with r²SCAN, it removed the pairs of MoO₂'s measured structure, and took the real La₂Mo₂O₇ from 9 to 67 meV per atom above the hull. This crystal has such bonds, so its energy above the hull is probably too high. Here such atoms have moments and lie near enough to bond, so those moments, the structure and any gap may be false."]}, "run_times": {"this_property": ["r²SCAN+U single point with electric field gradients (128 atoms, 3×3×3 k-mesh, spin-polarised): 11 min on 16 vCPUs (AMD EPYC)."]}}